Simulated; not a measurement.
{"formula": "AcZn2AlSi", "space_group": "Imm2", "property": "plasma frequency and Fermi velocity", "method": {"name": "r²SCAN", "program": "The DFT code and BoltzTraP2 26.3.1", "known_error": "In our tests on 28 metals, its plasma frequencies missed the measured ones by 13% in the median and were mostly too high, most of all in the magnets Fe and FeSn, at 1.7 and 2.6 times the measured."}, "notes": ["BoltzTraP2 interpolated the bands from 6482 irreducible k-points. The sums over the Fermi surface are at 300 K, without spin–orbit coupling. The plasma frequency is Drude's, unscreened. All electrons are taken to have one mean free path λ, which isn't calculated. Correlations that make electrons heavier are left out."], "structure": {"cell": {"a": 4.366, "b": 4.372, "c": 10.616}, "sites": [["Ac", "2a", 0, 0, 0], ["Zn", "2a", 0, 0, 0.376], ["Zn", "2b", 0, 0.5, 0.25], ["Al", "2b", 0, 0.5, 0.7482], ["Si", "2a", 0, 0, 0.6114]], "relaxed_in": "r²SCAN", "starting_structure": "a calculated one from the Alexandria database"}, "values": {"plasma_frequency_eV": 3.42, "rms_fermi_velocity_1e5_m_per_s": 6.2, "resistivity_times_mean_free_path_1e-16_ohm_m2": 27.6, "lowest_plasma_frequency_eV": 2.38, "highest_plasma_frequency_eV": 3.92, "resistivity_times_mean_free_path_along_best_axis_1e-16_ohm_m2": 21.6, "resistivity_times_mean_free_path_along_worst_axis_1e-16_ohm_m2": 48.3}, "ground_state": {"method": "r²SCAN", "program": "dft", "energy_above_hull_meV_per_atom": 4, "magnetic_order": "none"}, "notes_on_the_results": {"notes": ["The plasma frequency is 3.92 eV along b, 3.74 along a and 2.38 along c, with a root mean square of 3.42. On their own k-mesh, these sums have 0.24 states per eV and atom at the Fermi level.", "The resistivity times λ is 21.6 × 10⁻¹⁶ Ω m² along b, 24.0 along a and 48.3 along c, with a harmonic mean of 27.6."]}, "run_times": {"this_property": ["r²SCAN single point with band energies, 6 runs (5 atoms, 480 k-points): from 41 s (bands at 152 k-points) to 72 s (bands at 320 k-points) on 4 vCPUs (Intel Xeon), summing to 6.1 min.", "r²SCAN single point with band energies, 4 runs (5 atoms, 480 k-points): from 24 s (bands at 787 k-points) to 96 s (bands at 3,241 k-points) on 16 vCPUs (Intel Xeon), summing to 4.0 min.", "BoltzTraP2, band interpolation and Boltzmann transport, 4 runs (5 atoms, 4 bands): from 11 s (320 irreducible k-points) to 36 s (2,293 irreducible k-points) on 4 vCPUs (AMD EPYC), summing to 71 s.", "BoltzTraP2, band interpolation and Boltzmann transport (5 atoms, 4 bands, 6,482 irreducible k-points): 2.6 min on 32 vCPUs (AMD EPYC).", "Together these used 2.9 vCPU-hours."]}}